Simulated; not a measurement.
{"material": "amorphous Al₀.₅Hf₀.₅O₁.₀₇N₀.₄₆ on GaN", "family": "amorphous insulators on GaN and silicon carbide", "design": {"channel": "GaN", "host": "Al", "guest": "Hf", "share": 0.5, "nitrogen": 0.3}, "what": "one periodic stack of amorphous Al₀.₅Hf₀.₅O₁.₀₇N₀.₄₆ and GaN(0001), with two interfaces", "formula": "Al24Ga120Hf24H18N144O57", "method": "Quenched from the melt with the learned potential PET-MAD, and partly relaxed in r²SCAN with the channel's inner planes held. The barriers use this stack's line-up, HSE06 edges for the channel, and dielectric-dependent PBE0 edges for the vibrating glass. The channel is two mirrored halves, whose backs are capped with hydrogen and face each other across a gap.", "check_against_measurements": {"summary": "Barriers for holes were compared with 18 photoemission values from three groups, mostly of simple oxides on GaN. A change of insulator within one group's values was 0.63 eV off, against 1.03 eV for predicting no change, but among the metal oxides alone it was hardly better than predicting no change. Barriers for electrons failed the same check (1.6 eV off, no better than no change), and oxynitrides, the interface's own dipole and the other properties are unchecked.", "properties": {"barrier for holes": {"bar": "missed, with an error in a change of 0.63 eV, where 0.5 was allowed and predicting no change gives 1.03", "least_change_taken_as_resolved": "0.65 eV"}}, "failed": {"barrier for electrons": "an error in a change of 1.63 eV, against a bar of 0.50 and 1.60 for predicting no change"}}, "known_limit": "Against 12 measured cases on GaN and SiC, ten of this method's conduction edges were within about 0.8 eV, as often high as low. MgO's was about 3 eV too low, and that of an oxide of Al and Ti 1.5 eV too high. So a change in the barrier for electrons between insulators was no better than predicting none.", "caveats": ["By our own rule, a cell is partly crystallised if its cations' strongest Bragg peak is over half a perfect crystal's. Glassy ones have 0.15 to 0.4 of it, and some lie between.", "The hybrid's gaps of these glasses can miss those of real films by about 2 eV either way. Silica's is 9.9 eV against a measured 8.9 (Afanas'ev and Stesmans, 2000), and MgO's barriers on GaN are 2.3 eV for holes and 0.1 for electrons, against a measured 1.2 and 2.8 (Supardan and colleagues, 2019)."], "against_photoemission": "This very pair wasn't compared. In the check's Al₂O₃ on GaN, the insulator's conduction edge over the channel's valence edge is 0.13 eV above the median of 3 series of measurements (whose values span 0.8 eV), and the barrier for holes is within 0.1 eV of the median of 2 series of measurements (whose values span 0.8 eV). In the check's Al₀.₆₄Ti₀.₃₆O₁.₆₈ on GaN, the insulator's conduction edge over the channel's valence edge is 1.55 eV above one group's measured value, and the barrier for holes is 0.66 eV above one group's measured value. In the check's HfO₂ on GaN, the barrier for holes is 0.31 eV above the median of 2 series of measurements (whose values span 1.3 eV). Nitrogen moves the valence edge, and this design may miss by another amount.", "quench_ps": 13.8, "partly_crystallised": false, "strongest_bragg_peak_of_the_cations": 0.258, "barriers_ev": {"electrons": 1.143, "holes": 0.477}, "r2scan_gap_at_one_k_point_ev": 1.906, "largest_force_left_ev_angstrom": 0.067, "structure_from_learned_potential": {"lattice_angstrom": [[9.567, 5.524, 0.0], [-9.567, 5.524, 0.0], [0.0, 0.0, 45.367]], "sites_fractional": [["Ga", 0.9948, 0.4994, 0.6157], ["Ga", 0.166, 0.8375, 0.6185], ["Ga", 0.0036, 0.0073, 0.6169], ["Ga", 0.1699, 0.3405, 0.6205], ["Ga", 0.3327, 0.6724, 0.6184], ["Ga", 0.3356, 0.1689, 0.6221], ["Ga", 0.4978, 0.5035, 0.6154], ["Ga", 0.6712, 0.8357, 0.6193], ["Ga", 0.5053, 0.0011, 0.6185], ["Ga", 0.6643, 0.3331, 0.6204], ["Ga", 0.8322, 0.665, 0.6188], ["Ga", 0.8359, 0.1657, 0.617], ["N", 0.1644, 0.6698, 0.605], ["N", 0.3364, 0.0029, 0.6057], ["N", 0.1734, 0.1744, 0.6053], ["N", 0.3316, 0.5064, 0.6036], ["N", 0.5028, 0.8347, 0.6047], ["N", 0.498, 0.3333, 0.6048], ["N", 0.6685, 0.6691, 0.6042], ["N", 0.8348, 0.0003, 0.6031], ["N", 0.6695, 0.1693, 0.6047], ["N", 0.8277, 0.4988, 0.6036], ["N", 0.9987, 0.8351, 0.6049], ["N", 0.0013, 0.3347, 0.6036], ["Ga", 0.1668, 0.6673, 0.5612], ["Ga", 0.3341, 0.0012, 0.5619], ["Ga", 0.1689, 0.1688, 0.5619], ["Ga", 0.3322, 0.5004, 0.561], ["Ga", 0.5007, 0.8335, 0.5614], ["Ga", 0.4995, 0.3323, 0.5617], ["Ga", 0.6674, 0.6675, 0.5612], ["Ga", 0.8333, 0.9998, 0.5607], ["Ga", 0.6673, 0.1676, 0.5615], ["Ga", 0.8316, 0.4994, 0.561], ["Ga", 0.9995, 0.8332, 0.5614], ["Ga", 0.0007, 0.333, 0.561], ["N", 0.0, 0.5, 0.5471], ["N", 0.1667, 0.8333, 0.5471], ["N", 0.0, 0.0, 0.5471], ["N", 0.1667, 0.3333, 0.5471], ["N", 0.3333, 0.6667, 0.5471], ["N", 0.3333, 0.1667, 0.5471], ["N", 0.5, 0.5, 0.5471], ["N", 0.6667, 0.8333, 0.5471], ["N", 0.5, 0.0, 0.5471], ["N", 0.6667, 0.3333, 0.5471], ["N", 0.8333, 0.6667, 0.5471], ["N", 0.8333, 0.1667, 0.5471], ["Ga", 0.0, 0.5, 0.504], ["Ga", 0.1667, 0.8333, 0.504], ["Ga", 0.0, 0.0, 0.504], ["Ga", 0.1667, 0.3333, 0.504], ["Ga", 0.3333, 0.6667, 0.504], ["Ga", 0.3333, 0.1667, 0.504], ["Ga", 0.5, 0.5, 0.504], ["Ga", 0.6667, 0.8333, 0.504], ["Ga", 0.5, 0.0, 0.504], ["Ga", 0.6667, 0.3333, 0.504], ["Ga", 0.8333, 0.6667, 0.504], ["Ga", 0.8333, 0.1667, 0.504], ["N", 0.1667, 0.6667, 0.4898], ["N", 0.3333, 1.0, 0.4898], ["N", 0.1667, 0.1667, 0.4898], ["N", 0.3333, 0.5, 0.4898], ["N", 0.5, 0.8333, 0.4898], ["N", 0.5, 0.3333, 0.4898], ["N", 0.6667, 0.6667, 0.4898], ["N", 0.8333, 1.0, 0.4898], ["N", 0.6667, 0.1667, 0.4898], ["N", 0.8333, 0.5, 0.4898], ["N", 0.0, 0.8333, 0.4898], ["N", 1.0, 0.3333, 0.4898], ["Ga", 0.1667, 0.6667, 0.4467], ["Ga", 0.3333, 1.0, 0.4467], ["Ga", 0.1667, 0.1667, 0.4467], ["Ga", 0.3333, 0.5, 0.4467], ["Ga", 0.5, 0.8333, 0.4467], ["Ga", 0.5, 0.3333, 0.4467], ["Ga", 0.6667, 0.6667, 0.4467], ["Ga", 0.8333, 1.0, 0.4467], ["Ga", 0.6667, 0.1667, 0.4467], ["Ga", 0.8333, 0.5, 0.4467], ["Ga", 0.0, 0.8333, 0.4467], ["Ga", 1.0, 0.3333, 0.4467], ["N", 0.0, 0.5, 0.4326], ["N", 0.1667, 0.8333, 0.4326], ["N", 0.0, 0.0, 0.4326], ["N", 0.1667, 0.3333, 0.4326], ["N", 0.3333, 0.6667, 0.4326], ["N", 0.3333, 0.1667, 0.4326], ["N", 0.5, 0.5, 0.4326], ["N", 0.6667, 0.8333, 0.4326], ["N", 0.5, 0.0, 0.4326], ["N", 0.6667, 0.3333, 0.4326], ["N", 0.8333, 0.6667, 0.4326], ["N", 0.8333, 0.1667, 0.4326], ["Ga", 0.0, 0.5, 0.3895], ["Ga", 0.1667, 0.8333, 0.3895], ["Ga", 0.0, 0.0, 0.3895], ["Ga", 0.1667, 0.3333, 0.3895], ["Ga", 0.3333, 0.6667, 0.3895], ["Ga", 0.3333, 0.1667, 0.3895], ["Ga", 0.5, 0.5, 0.3895], ["Ga", 0.6667, 0.8333, 0.3895], ["Ga", 0.5, 0.0, 0.3895], ["Ga", 0.6667, 0.3333, 0.3895], ["Ga", 0.8333, 0.6667, 0.3895], ["Ga", 0.8333, 0.1667, 0.3895], ["N", 0.1667, 0.6667, 0.3754], ["N", 0.3333, 1.0, 0.3754], ["N", 0.1667, 0.1667, 0.3754], ["N", 0.3333, 0.5, 0.3754], ["N", 0.5, 0.8333, 0.3754], ["N", 0.5, 0.3333, 0.3754], ["N", 0.6667, 0.6667, 0.3754], ["N", 0.8333, 1.0, 0.3754], ["N", 0.6667, 0.1667, 0.3754], ["N", 0.8333, 0.5, 0.3754], ["N", 0.0, 0.8333, 0.3754], ["N", 1.0, 0.3333, 0.3754], ["H", 0.3333, 1.0, 0.3529], ["H", 0.1667, 0.1667, 0.3529], ["H", 0.3333, 0.5, 0.3529], ["H", 0.5, 0.8333, 0.3529], ["H", 0.6667, 0.6667, 0.3529], ["H", 0.6667, 0.1667, 0.3529], ["H", 0.8333, 0.5, 0.3529], ["H", 0.0, 0.8333, 0.3529], ["H", 1.0, 0.3333, 0.3529], ["Ga", 0.9972, 0.4952, 0.0016], ["Ga", 0.1619, 0.8304, 0.9997], ["Ga", 0.0008, 0.0036, 0.004], ["Ga", 0.1646, 0.3341, 0.9961], ["Ga", 0.3348, 0.675, 0.9999], ["Ga", 0.3286, 0.1637, 0.9941], ["Ga", 0.4991, 0.4964, 0.9963], ["Ga", 0.6626, 0.8338, 0.9971], ["Ga", 0.5033, 0.0051, 0.0037], ["Ga", 0.6657, 0.3312, 0.0008], ["Ga", 0.8324, 0.668, 0.0081], ["Ga", 0.8387, 0.1651, 0.9993], ["N", 0.1633, 0.666, 0.014], ["N", 0.3284, 0.9996, 0.0127], ["N", 0.1708, 0.1711, 0.0135], ["N", 0.3357, 0.5045, 0.0116], ["N", 0.5027, 0.8356, 0.0152], ["N", 0.4954, 0.3287, 0.0123], ["N", 0.6628, 0.6658, 0.0127], ["N", 0.8286, 0.9948, 0.0149], ["N", 0.6746, 0.1722, 0.0156], ["N", 0.8306, 0.5001, 0.015], ["N", 0.0002, 0.8337, 0.0156], ["N", 0.0021, 0.3314, 0.0149], ["Ga", 0.1668, 0.6667, 0.0571], ["Ga", 0.3323, 0.0011, 0.0565], ["Ga", 0.1694, 0.1695, 0.0565], ["Ga", 0.3331, 0.5001, 0.0556], ["Ga", 0.5006, 0.8331, 0.0575], ["Ga", 0.4982, 0.3321, 0.0559], ["Ga", 0.6633, 0.6666, 0.0572], ["Ga", 0.8314, 0.9994, 0.0574], ["Ga", 0.669, 0.1679, 0.0578], ["Ga", 0.8329, 0.498, 0.0584], ["Ga", 0.0019, 0.8347, 0.0588], ["Ga", 0.0008, 0.332, 0.0571], ["N", 0.0, 0.5, 0.0714], ["N", 0.1667, 0.8333, 0.0714], ["N", 0.0, 0.0, 0.0714], ["N", 0.1667, 0.3333, 0.0714], ["N", 0.3333, 0.6667, 0.0714], ["N", 0.3333, 0.1667, 0.0714], ["N", 0.5, 0.5, 0.0714], ["N", 0.6667, 0.8333, 0.0714], ["N", 0.5, 0.0, 0.0714], ["N", 0.6667, 0.3333, 0.0714], ["N", 0.8333, 0.6667, 0.0714], ["N", 0.8333, 0.1667, 0.0714], ["Ga", 0.0, 0.5, 0.1145], ["Ga", 0.1667, 0.8333, 0.1145], ["Ga", 0.0, 0.0, 0.1145], ["Ga", 0.1667, 0.3333, 0.1145], ["Ga", 0.3333, 0.6667, 0.1145], ["Ga", 0.3333, 0.1667, 0.1145], ["Ga", 0.5, 0.5, 0.1145], ["Ga", 0.6667, 0.8333, 0.1145], ["Ga", 0.5, 0.0, 0.1145], ["Ga", 0.6667, 0.3333, 0.1145], ["Ga", 0.8333, 0.6667, 0.1145], ["Ga", 0.8333, 0.1667, 0.1145], ["N", 0.1667, 0.6667, 0.1286], ["N", 0.3333, 1.0, 0.1286], ["N", 0.1667, 0.1667, 0.1286], ["N", 0.3333, 0.5, 0.1286], ["N", 0.5, 0.8333, 0.1286], ["N", 0.5, 0.3333, 0.1286], ["N", 0.6667, 0.6667, 0.1286], ["N", 0.8333, 1.0, 0.1286], ["N", 0.6667, 0.1667, 0.1286], ["N", 0.8333, 0.5, 0.1286], ["N", 0.0, 0.8333, 0.1286], ["N", 1.0, 0.3333, 0.1286], ["Ga", 0.1667, 0.6667, 0.1717], ["Ga", 0.3333, 1.0, 0.1717], ["Ga", 0.1667, 0.1667, 0.1717], ["Ga", 0.3333, 0.5, 0.1717], ["Ga", 0.5, 0.8333, 0.1717], ["Ga", 0.5, 0.3333, 0.1717], ["Ga", 0.6667, 0.6667, 0.1717], ["Ga", 0.8333, 1.0, 0.1717], ["Ga", 0.6667, 0.1667, 0.1717], ["Ga", 0.8333, 0.5, 0.1717], ["Ga", 0.0, 0.8333, 0.1717], ["Ga", 1.0, 0.3333, 0.1717], ["N", 0.0, 0.5, 0.1859], ["N", 0.1667, 0.8333, 0.1859], ["N", 0.0, 0.0, 0.1859], ["N", 0.1667, 0.3333, 0.1859], ["N", 0.3333, 0.6667, 0.1859], ["N", 0.3333, 0.1667, 0.1859], ["N", 0.5, 0.5, 0.1859], ["N", 0.6667, 0.8333, 0.1859], ["N", 0.5, 0.0, 0.1859], ["N", 0.6667, 0.3333, 0.1859], ["N", 0.8333, 0.6667, 0.1859], ["N", 0.8333, 0.1667, 0.1859], ["Ga", 0.0, 0.5, 0.229], ["Ga", 0.1667, 0.8333, 0.229], ["Ga", 0.0, 0.0, 0.229], ["Ga", 0.1667, 0.3333, 0.229], ["Ga", 0.3333, 0.6667, 0.229], ["Ga", 0.3333, 0.1667, 0.229], ["Ga", 0.5, 0.5, 0.229], ["Ga", 0.6667, 0.8333, 0.229], ["Ga", 0.5, 0.0, 0.229], ["Ga", 0.6667, 0.3333, 0.229], ["Ga", 0.8333, 0.6667, 0.229], ["Ga", 0.8333, 0.1667, 0.229], ["N", 0.1667, 0.6667, 0.2431], ["N", 0.3333, 1.0, 0.2431], ["N", 0.1667, 0.1667, 0.2431], ["N", 0.3333, 0.5, 0.2431], ["N", 0.5, 0.8333, 0.2431], ["N", 0.5, 0.3333, 0.2431], ["N", 0.6667, 0.6667, 0.2431], ["N", 0.8333, 1.0, 0.2431], ["N", 0.6667, 0.1667, 0.2431], ["N", 0.8333, 0.5, 0.2431], ["N", 0.0, 0.8333, 0.2431], ["N", 1.0, 0.3333, 0.2431], ["H", 0.3333, 1.0, 0.2656], ["H", 0.1667, 0.1667, 0.2656], ["H", 0.3333, 0.5, 0.2656], ["H", 0.5, 0.8333, 0.2656], ["H", 0.6667, 0.6667, 0.2656], ["H", 0.6667, 0.1667, 0.2656], ["H", 0.8333, 0.5, 0.2656], ["H", 0.0, 0.8333, 0.2656], ["H", 1.0, 0.3333, 0.2656], ["Hf", 0.7321, 0.7214, 0.6881], ["O", 0.0001, 0.6551, 0.7057], ["Hf", 0.1064, 0.9649, 0.9322], ["O", 0.5388, 0.7045, 0.7046], ["Hf", 0.6309, 0.2486, 0.7607], ["N", 0.0518, 0.559, 0.7563], ["N", 0.1303, 0.8047, 0.8278], ["O", 0.7852, 0.2818, 0.8559], ["O", 0.4773, 0.7792, 0.9108], ["N", 0.5408, 0.7933, 0.8312], ["O", 0.5099, 0.0587, 0.8653], ["O", 0.0163, 0.027, 0.658], ["Al", 0.7417, 0.0363, 0.7428], ["O", 0.9714, 0.4731, 0.9624], ["O", 0.6323, 0.4988, 0.6976], ["Hf", 0.5647, 0.6596, 0.9233], ["Hf", 0.2017, 0.3924, 0.8008], ["Al", 0.7035, 0.1856, 0.9445], ["O", 0.2343, 0.9194, 0.7146], ["Al", 0.1655, 0.6596, 0.8371], ["N", 0.3505, 0.1662, 0.6664], ["N", 0.5972, 0.2511, 0.8074], ["O", 0.3686, 0.0764, 0.7647], ["O", 0.8155, 0.2808, 0.912], ["O", 0.9151, 0.0713, 0.7584], ["Al", 0.8381, 0.9849, 0.9454], ["O", 0.9275, 0.3501, 0.7043], ["Al", 0.2467, 0.6153, 0.7551], ["O", 0.1476, 0.1007, 0.7265], ["O", 0.9107, 0.9339, 0.9141], ["O", 0.5228, 0.1579, 0.7162], ["N", 0.8462, 0.5434, 0.7976], ["Al", 0.9712, 0.3442, 0.8551], ["Al", 0.6195, 0.4779, 0.7363], ["O", 0.1176, 0.8121, 0.958], ["O", 0.2398, 0.5975, 0.7141], ["Al", 0.5702, 0.7064, 0.7429], ["N", 0.9022, 0.8924, 0.7064], ["O", 0.7372, 0.6091, 0.9217], ["N", 0.9542, 0.9162, 0.8471], ["Al", 0.4103, 0.9877, 0.7337], ["O", 0.3723, 0.387, 0.707], ["O", 0.5289, 0.0078, 0.66], ["N", 0.1677, 0.38, 0.6613], ["Al", 0.6963, 0.1554, 0.8845], ["N", 0.6527, 0.8392, 0.954], ["O", 0.3246, 0.9004, 0.9197], ["Hf", 0.5614, 0.6166, 0.8406], ["O", 0.414, 0.936, 0.8115], ["O", 0.5378, 0.0423, 0.9646], ["N", 0.7621, 0.4379, 0.7356], ["Al", 0.2127, 0.7411, 0.9382], ["O", 0.7288, 0.0191, 0.7047], ["Al", 0.2382, 0.5392, 0.8927], ["O", 0.3202, 0.1033, 0.829], ["O", 0.5558, 0.3107, 0.9069], ["Hf", 0.7464, 0.4283, 0.8364], ["O", 0.3365, 0.6978, 0.6603], ["Hf", 0.2798, 0.2842, 0.7445], ["Hf", 0.4747, 0.847, 0.8701], ["Al", 0.5677, 0.89, 0.6842], ["O", 0.995, 0.5064, 0.841], ["O", 0.9591, 0.4697, 0.656], ["O", 0.6993, 0.6574, 0.7422], ["O", 0.8351, 0.6225, 0.855], ["Hf", 0.9672, 0.4541, 0.7941], ["Hf", 0.8478, 0.7477, 0.8888], ["O", 0.5891, 0.0649, 0.916], ["Al", 0.4817, 0.0958, 0.8294], ["N", 0.1688, 0.3933, 0.7554], ["O", 0.5678, 0.4293, 0.841], ["N", 0.1639, 0.3395, 0.9545], ["N", 0.4897, 0.362, 0.7624], ["Al", 0.4843, 0.3653, 0.6762], ["O", 0.1529, 0.5805, 0.9206], ["Al", 0.9974, 0.3798, 0.7392], ["Hf", 0.4155, 0.1158, 0.9171], ["Hf", 0.2332, 0.9102, 0.7867], ["O", 0.1644, 0.8517, 0.66], ["O", 0.4247, 0.6559, 0.7666], ["O", 0.3631, 0.4925, 0.9082], ["Hf", 0.3315, 0.5274, 0.6831], ["O", 0.8738, 0.1652, 0.6577], ["O", 0.7244, 0.7295, 0.8147], ["Al", 0.9919, 0.3367, 0.6699], ["O", 0.3805, 0.4584, 0.8219], ["Al", 0.5017, 0.8943, 0.9415], ["O", 0.6618, 0.868, 0.7586], ["O", 0.9837, 0.9834, 0.9639], ["Al", 0.324, 0.3594, 0.9394], ["N", 0.64, 0.3222, 0.6624], ["O", 0.0597, 0.8261, 0.8952], ["O", 0.6746, 0.3272, 0.9593], ["Al", 0.8566, 0.0101, 0.6773], ["O", 0.0806, 0.3727, 0.8853], ["N", 0.6953, 0.8536, 0.6607], ["Hf", 0.433, 0.3041, 0.8063], ["O", 0.7426, 0.0213, 0.8069], ["N", 0.8454, 0.2693, 0.7665], ["Al", 0.6312, 0.4315, 0.9358], ["Al", 0.5151, 0.1463, 0.6769], ["O", 0.5845, 0.0396, 0.7574], ["O", 0.3111, 0.8085, 0.7629], ["Al", 0.9821, 0.963, 0.7431], ["Hf", 0.0085, 0.3646, 0.9343], ["O", 0.2433, 0.0844, 0.8944], ["Hf", 0.1545, 0.0087, 0.6853], ["N", 0.8456, 0.1539, 0.9573], ["N", 0.5054, 0.4813, 0.954], ["N", 0.6508, 0.7236, 0.8786], ["Hf", 0.7643, 0.9216, 0.8415], ["O", 0.3476, 0.7543, 0.9625], ["O", 0.4734, 0.4989, 0.6561], ["N", 0.3041, 0.1541, 0.9504], ["O", 0.2339, 0.2309, 0.7892], ["N", 0.0156, 0.8448, 0.771], ["Hf", 0.2192, 0.753, 0.6921], ["Hf", 0.5192, 0.8578, 0.7892], ["Hf", 0.9262, 0.637, 0.7471], ["Hf", 0.9178, 0.7487, 0.8141], ["O", 0.193, 0.5787, 0.8036], ["O", 0.4274, 0.8723, 0.7078], ["N", 0.0066, 0.2843, 0.8185], ["Hf", 0.8166, 0.4708, 0.6866], ["Al", 0.8907, 0.1588, 0.7901], ["O", 0.7245, 0.0168, 0.8728], ["Hf", 0.1472, 0.957, 0.8585], ["O", 0.8213, 0.641, 0.6601], ["N", 0.2872, 0.6749, 0.8647]]}, "structure_after_r2scan": {"lattice_angstrom": [[9.567, 5.524, 0.0], [-9.567, 5.524, 0.0], [0.0, 0.0, 45.367]], "sites_fractional": [["Ga", 0.9947, 0.4974, 0.6159], ["Ga", 0.1665, 0.8355, 0.6185], ["Ga", 0.0038, 0.0054, 0.617], ["Ga", 0.1704, 0.3389, 0.6205], ["Ga", 0.3327, 0.6702, 0.6186], ["Ga", 0.3362, 0.1671, 0.6222], ["Ga", 0.4983, 0.502, 0.6157], ["Ga", 0.6714, 0.834, 0.6196], ["Ga", 0.5057, 0.9991, 0.6187], ["Ga", 0.6644, 0.3312, 0.6205], ["Ga", 0.8327, 0.6634, 0.619], ["Ga", 0.8365, 0.1638, 0.6171], ["N", 0.1644, 0.6676, 0.6049], ["N", 0.337, 0.0011, 0.6056], ["N", 0.1737, 0.1724, 0.6054], ["N", 0.3324, 0.505, 0.6037], ["N", 0.5028, 0.8328, 0.6048], ["N", 0.4986, 0.3322, 0.6048], ["N", 0.6689, 0.6675, 0.6043], ["N", 0.8351, 0.9987, 0.6032], ["N", 0.6701, 0.1676, 0.6048], ["N", 0.8282, 0.4975, 0.6037], ["N", 0.9992, 0.8335, 0.6049], ["N", 0.0016, 0.3331, 0.6036], ["Ga", 0.1668, 0.6671, 0.5613], ["Ga", 0.3343, 0.0011, 0.562], ["Ga", 0.169, 0.1687, 0.562], ["Ga", 0.3323, 0.5003, 0.5611], ["Ga", 0.5008, 0.8334, 0.5616], ["Ga", 0.4995, 0.3322, 0.5618], ["Ga", 0.6675, 0.6674, 0.5613], ["Ga", 0.8333, 0.9996, 0.5608], ["Ga", 0.6673, 0.1674, 0.5616], ["Ga", 0.8315, 0.4993, 0.5611], ["Ga", 0.9995, 0.833, 0.5615], ["Ga", 0.0007, 0.3328, 0.5611], ["N", 0.0, 0.5, 0.5471], ["N", 0.1667, 0.8333, 0.5471], ["N", 0.0, 0.0, 0.5471], ["N", 0.1667, 0.3333, 0.5471], ["N", 0.3333, 0.6667, 0.5471], ["N", 0.3333, 0.1667, 0.5471], ["N", 0.5, 0.5, 0.5471], ["N", 0.6667, 0.8333, 0.5471], ["N", 0.5, 0.0, 0.5471], ["N", 0.6667, 0.3333, 0.5471], ["N", 0.8333, 0.6667, 0.5471], ["N", 0.8333, 0.1667, 0.5471], ["Ga", 0.0, 0.5, 0.504], ["Ga", 0.1667, 0.8333, 0.504], ["Ga", 0.0, 0.0, 0.504], ["Ga", 0.1667, 0.3333, 0.504], ["Ga", 0.3333, 0.6667, 0.504], ["Ga", 0.3333, 0.1667, 0.504], ["Ga", 0.5, 0.5, 0.504], ["Ga", 0.6667, 0.8333, 0.504], ["Ga", 0.5, 0.0, 0.504], ["Ga", 0.6667, 0.3333, 0.504], ["Ga", 0.8333, 0.6667, 0.504], ["Ga", 0.8333, 0.1667, 0.504], ["N", 0.1667, 0.6667, 0.4898], ["N", 0.3333, 1.0, 0.4898], ["N", 0.1667, 0.1667, 0.4898], ["N", 0.3333, 0.5, 0.4898], ["N", 0.5, 0.8333, 0.4898], ["N", 0.5, 0.3333, 0.4898], ["N", 0.6667, 0.6667, 0.4898], ["N", 0.8333, 1.0, 0.4898], ["N", 0.6667, 0.1667, 0.4898], ["N", 0.8333, 0.5, 0.4898], ["N", 0.0, 0.8333, 0.4898], ["N", 1.0, 0.3333, 0.4898], ["Ga", 0.1667, 0.6667, 0.4467], ["Ga", 0.3333, 1.0, 0.4467], ["Ga", 0.1667, 0.1667, 0.4467], ["Ga", 0.3333, 0.5, 0.4467], ["Ga", 0.5, 0.8333, 0.4467], ["Ga", 0.5, 0.3333, 0.4467], ["Ga", 0.6667, 0.6667, 0.4467], ["Ga", 0.8333, 1.0, 0.4467], ["Ga", 0.6667, 0.1667, 0.4467], ["Ga", 0.8333, 0.5, 0.4467], ["Ga", 0.0, 0.8333, 0.4467], ["Ga", 1.0, 0.3333, 0.4467], ["N", 0.0, 0.5, 0.4326], ["N", 0.1667, 0.8333, 0.4326], ["N", 0.0, 0.0, 0.4326], ["N", 0.1667, 0.3333, 0.4326], ["N", 0.3333, 0.6667, 0.4326], ["N", 0.3333, 0.1667, 0.4326], ["N", 0.5, 0.5, 0.4326], ["N", 0.6667, 0.8333, 0.4326], ["N", 0.5, 0.0, 0.4326], ["N", 0.6667, 0.3333, 0.4326], ["N", 0.8333, 0.6667, 0.4326], ["N", 0.8333, 0.1667, 0.4326], ["Ga", 0.0, 0.5, 0.3895], ["Ga", 0.1667, 0.8333, 0.3895], ["Ga", 0.0, 0.0, 0.3895], ["Ga", 0.1667, 0.3333, 0.3895], ["Ga", 0.3333, 0.6667, 0.3895], ["Ga", 0.3333, 0.1667, 0.3895], ["Ga", 0.5, 0.5, 0.3895], ["Ga", 0.6667, 0.8333, 0.3895], ["Ga", 0.5, 0.0, 0.3895], ["Ga", 0.6667, 0.3333, 0.3895], ["Ga", 0.8333, 0.6667, 0.3895], ["Ga", 0.8333, 0.1667, 0.3895], ["N", 0.1667, 0.6667, 0.3754], ["N", 0.3333, 1.0, 0.3754], ["N", 0.1667, 0.1667, 0.3754], ["N", 0.3333, 0.5, 0.3754], ["N", 0.5, 0.8333, 0.3754], ["N", 0.5, 0.3333, 0.3754], ["N", 0.6667, 0.6667, 0.3754], ["N", 0.8333, 1.0, 0.3754], ["N", 0.6667, 0.1667, 0.3754], ["N", 0.8333, 0.5, 0.3754], ["N", 0.0, 0.8333, 0.3754], ["N", 1.0, 0.3333, 0.3754], ["H", 0.3333, 1.0, 0.3529], ["H", 0.1667, 0.1667, 0.3529], ["H", 0.3333, 0.5, 0.3529], ["H", 0.5, 0.8333, 0.3529], ["H", 0.6667, 0.6667, 0.3529], ["H", 0.6667, 0.1667, 0.3529], ["H", 0.8333, 0.5, 0.3529], ["H", 0.0, 0.8333, 0.3529], ["H", 1.0, 0.3333, 0.3529], ["Ga", 0.9966, 0.4942, 0.0012], ["Ga", 0.162, 0.8295, 0.9996], ["Ga", 0.0003, 0.0028, 0.0038], ["Ga", 0.1642, 0.3336, 0.9961], ["Ga", 0.3344, 0.6737, 0.9997], ["Ga", 0.3273, 0.1626, 0.9942], ["Ga", 0.4983, 0.4951, 0.9963], ["Ga", 0.6618, 0.8326, 0.9968], ["Ga", 0.5023, 0.0039, 0.0032], ["Ga", 0.6649, 0.3296, 0.0009], ["Ga", 0.8324, 0.6673, 0.0074], ["Ga", 0.8385, 0.1634, 0.9991], ["N", 0.1631, 0.665, 0.0139], ["N", 0.3281, 0.9987, 0.0127], ["N", 0.17, 0.1702, 0.0135], ["N", 0.3353, 0.5038, 0.0118], ["N", 0.5019, 0.835, 0.015], ["N", 0.4951, 0.3276, 0.0124], ["N", 0.6627, 0.6649, 0.0126], ["N", 0.8282, 0.9936, 0.0149], ["N", 0.6737, 0.1703, 0.0153], ["N", 0.8302, 0.4991, 0.0148], ["N", 0.0003, 0.8329, 0.0154], ["N", 0.0013, 0.3305, 0.0147], ["Ga", 0.1668, 0.6666, 0.057], ["Ga", 0.3322, 0.0011, 0.0564], ["Ga", 0.1693, 0.1694, 0.0564], ["Ga", 0.333, 0.5, 0.0556], ["Ga", 0.5006, 0.8332, 0.0573], ["Ga", 0.498, 0.3319, 0.0559], ["Ga", 0.6633, 0.6666, 0.057], ["Ga", 0.8313, 0.9992, 0.0572], ["Ga", 0.6688, 0.1676, 0.0576], ["Ga", 0.8329, 0.4981, 0.0582], ["Ga", 0.0018, 0.8346, 0.0586], ["Ga", 0.0008, 0.3318, 0.057], ["N", 0.0, 0.5, 0.0714], ["N", 0.1667, 0.8333, 0.0714], ["N", 0.0, 0.0, 0.0714], ["N", 0.1667, 0.3333, 0.0714], ["N", 0.3333, 0.6667, 0.0714], ["N", 0.3333, 0.1667, 0.0714], ["N", 0.5, 0.5, 0.0714], ["N", 0.6667, 0.8333, 0.0714], ["N", 0.5, 0.0, 0.0714], ["N", 0.6667, 0.3333, 0.0714], ["N", 0.8333, 0.6667, 0.0714], ["N", 0.8333, 0.1667, 0.0714], ["Ga", 0.0, 0.5, 0.1145], ["Ga", 0.1667, 0.8333, 0.1145], ["Ga", 0.0, 0.0, 0.1145], ["Ga", 0.1667, 0.3333, 0.1145], ["Ga", 0.3333, 0.6667, 0.1145], ["Ga", 0.3333, 0.1667, 0.1145], ["Ga", 0.5, 0.5, 0.1145], ["Ga", 0.6667, 0.8333, 0.1145], ["Ga", 0.5, 0.0, 0.1145], ["Ga", 0.6667, 0.3333, 0.1145], ["Ga", 0.8333, 0.6667, 0.1145], ["Ga", 0.8333, 0.1667, 0.1145], ["N", 0.1667, 0.6667, 0.1286], ["N", 0.3333, 1.0, 0.1286], ["N", 0.1667, 0.1667, 0.1286], ["N", 0.3333, 0.5, 0.1286], ["N", 0.5, 0.8333, 0.1286], ["N", 0.5, 0.3333, 0.1286], ["N", 0.6667, 0.6667, 0.1286], ["N", 0.8333, 1.0, 0.1286], ["N", 0.6667, 0.1667, 0.1286], ["N", 0.8333, 0.5, 0.1286], ["N", 0.0, 0.8333, 0.1286], ["N", 1.0, 0.3333, 0.1286], ["Ga", 0.1667, 0.6667, 0.1717], ["Ga", 0.3333, 1.0, 0.1717], ["Ga", 0.1667, 0.1667, 0.1717], ["Ga", 0.3333, 0.5, 0.1717], ["Ga", 0.5, 0.8333, 0.1717], ["Ga", 0.5, 0.3333, 0.1717], ["Ga", 0.6667, 0.6667, 0.1717], ["Ga", 0.8333, 1.0, 0.1717], ["Ga", 0.6667, 0.1667, 0.1717], ["Ga", 0.8333, 0.5, 0.1717], ["Ga", 0.0, 0.8333, 0.1717], ["Ga", 1.0, 0.3333, 0.1717], ["N", 0.0, 0.5, 0.1859], ["N", 0.1667, 0.8333, 0.1859], ["N", 0.0, 0.0, 0.1859], ["N", 0.1667, 0.3333, 0.1859], ["N", 0.3333, 0.6667, 0.1859], ["N", 0.3333, 0.1667, 0.1859], ["N", 0.5, 0.5, 0.1859], ["N", 0.6667, 0.8333, 0.1859], ["N", 0.5, 0.0, 0.1859], ["N", 0.6667, 0.3333, 0.1859], ["N", 0.8333, 0.6667, 0.1859], ["N", 0.8333, 0.1667, 0.1859], ["Ga", 0.0, 0.5, 0.229], ["Ga", 0.1667, 0.8333, 0.229], ["Ga", 0.0, 0.0, 0.229], ["Ga", 0.1667, 0.3333, 0.229], ["Ga", 0.3333, 0.6667, 0.229], ["Ga", 0.3333, 0.1667, 0.229], ["Ga", 0.5, 0.5, 0.229], ["Ga", 0.6667, 0.8333, 0.229], ["Ga", 0.5, 0.0, 0.229], ["Ga", 0.6667, 0.3333, 0.229], ["Ga", 0.8333, 0.6667, 0.229], ["Ga", 0.8333, 0.1667, 0.229], ["N", 0.1667, 0.6667, 0.2431], ["N", 0.3333, 1.0, 0.2431], ["N", 0.1667, 0.1667, 0.2431], ["N", 0.3333, 0.5, 0.2431], ["N", 0.5, 0.8333, 0.2431], ["N", 0.5, 0.3333, 0.2431], ["N", 0.6667, 0.6667, 0.2431], ["N", 0.8333, 1.0, 0.2431], ["N", 0.6667, 0.1667, 0.2431], ["N", 0.8333, 0.5, 0.2431], ["N", 0.0, 0.8333, 0.2431], ["N", 1.0, 0.3333, 0.2431], ["H", 0.3333, 1.0, 0.2656], ["H", 0.1667, 0.1667, 0.2656], ["H", 0.3333, 0.5, 0.2656], ["H", 0.5, 0.8333, 0.2656], ["H", 0.6667, 0.6667, 0.2656], ["H", 0.6667, 0.1667, 0.2656], ["H", 0.8333, 0.5, 0.2656], ["H", 0.0, 0.8333, 0.2656], ["H", 1.0, 0.3333, 0.2656], ["Hf", 0.7324, 0.7168, 0.6886], ["O", 0.9988, 0.6489, 0.706], ["Hf", 0.1048, 0.9631, 0.932], ["O", 0.5393, 0.7023, 0.7048], ["Hf", 0.6251, 0.2392, 0.7601], ["N", 0.0471, 0.5434, 0.7563], ["N", 0.1291, 0.7966, 0.8276], ["O", 0.7862, 0.2743, 0.8556], ["O", 0.4805, 0.776, 0.9095], ["N", 0.5419, 0.7874, 0.8332], ["O", 0.5103, 0.0563, 0.865], ["O", 0.0156, 0.0217, 0.6579], ["Al", 0.7455, 0.0402, 0.7436], ["O", 0.9725, 0.4733, 0.9621], ["O", 0.6331, 0.4948, 0.6977], ["Hf", 0.5661, 0.6573, 0.9229], ["Hf", 0.2028, 0.3855, 0.8003], ["Al", 0.7028, 0.1823, 0.9443], ["O", 0.2358, 0.9155, 0.7139], ["Al", 0.163, 0.6504, 0.8357], ["N", 0.3503, 0.1624, 0.6662], ["N", 0.5979, 0.2443, 0.8071], ["O", 0.3699, 0.073, 0.7645], ["O", 0.814, 0.2789, 0.9119], ["O", 0.9202, 0.0642, 0.7592], ["Al", 0.8372, 0.981, 0.9448], ["O", 0.9305, 0.3451, 0.7044], ["Al", 0.2454, 0.6123, 0.756], ["O", 0.148, 0.0939, 0.7261], ["O", 0.91, 0.9275, 0.9141], ["O", 0.5202, 0.1504, 0.7163], ["N", 0.8467, 0.5374, 0.7974], ["Al", 0.972, 0.3364, 0.8547], ["Al", 0.6196, 0.4736, 0.7364], ["O", 0.1208, 0.8128, 0.9579], ["O", 0.2397, 0.593, 0.7144], ["Al", 0.5718, 0.7067, 0.743], ["N", 0.9033, 0.8882, 0.7063], ["O", 0.7394, 0.6036, 0.9233], ["N", 0.9553, 0.9057, 0.8477], ["Al", 0.4077, 0.9776, 0.7343], ["O", 0.3733, 0.3817, 0.7072], ["O", 0.53, 0.0048, 0.66], ["N", 0.1693, 0.3774, 0.6613], ["Al", 0.697, 0.1507, 0.8844], ["N", 0.6509, 0.8362, 0.9538], ["O", 0.3313, 0.8942, 0.9195], ["Hf", 0.5604, 0.6078, 0.8417], ["O", 0.4152, 0.9266, 0.8116], ["O", 0.5335, 0.038, 0.9639], ["N", 0.7612, 0.4316, 0.7353], ["Al", 0.2112, 0.7372, 0.9378], ["O", 0.7322, 0.0179, 0.7052], ["Al", 0.2368, 0.5348, 0.8925], ["O", 0.3181, 0.0926, 0.828], ["O", 0.5521, 0.3073, 0.9076], ["Hf", 0.7488, 0.4221, 0.8364], ["O", 0.3336, 0.6908, 0.6603], ["Hf", 0.2815, 0.2754, 0.7447], ["Hf", 0.4658, 0.8432, 0.8697], ["Al", 0.571, 0.8888, 0.685], ["O", 0.9941, 0.4965, 0.8402], ["O", 0.957, 0.4637, 0.6559], ["O", 0.6976, 0.653, 0.742], ["O", 0.837, 0.6123, 0.856], ["Hf", 0.9598, 0.439, 0.7935], ["Hf", 0.8503, 0.7348, 0.8898], ["O", 0.5891, 0.0631, 0.9157], ["Al", 0.4808, 0.0884, 0.8288], ["N", 0.1724, 0.3861, 0.7549], ["O", 0.5707, 0.4239, 0.8406], ["N", 0.1634, 0.3392, 0.9546], ["N", 0.4907, 0.3562, 0.7626], ["Al", 0.4851, 0.3624, 0.6763], ["O", 0.1513, 0.5777, 0.92], ["Al", 0.0004, 0.3679, 0.7392], ["Hf", 0.4162, 0.1126, 0.9179], ["Hf", 0.2332, 0.9075, 0.787], ["O", 0.1647, 0.846, 0.6598], ["O", 0.4272, 0.659, 0.767], ["O", 0.3637, 0.4904, 0.9079], ["Hf", 0.3315, 0.5229, 0.684], ["O", 0.8753, 0.1614, 0.6575], ["O", 0.7229, 0.7206, 0.8159], ["Al", 0.9929, 0.3329, 0.6699], ["O", 0.381, 0.4531, 0.8217], ["Al", 0.4969, 0.8897, 0.9403], ["O", 0.6675, 0.8683, 0.7585], ["O", 0.9827, 0.9812, 0.9639], ["Al", 0.3228, 0.3577, 0.9392], ["N", 0.6382, 0.3181, 0.6624], ["O", 0.0628, 0.8205, 0.8961], ["O", 0.6728, 0.3224, 0.9595], ["Al", 0.8571, 0.0062, 0.6777], ["O", 0.0797, 0.3671, 0.8855], ["N", 0.6952, 0.8503, 0.661], ["Hf", 0.4348, 0.2989, 0.8063], ["O", 0.7444, 0.0091, 0.8082], ["N", 0.8416, 0.2503, 0.7655], ["Al", 0.6294, 0.4273, 0.9364], ["Al", 0.5135, 0.1416, 0.6772], ["O", 0.5801, 0.0313, 0.7576], ["O", 0.2996, 0.8031, 0.7615], ["Al", 0.9824, 0.9556, 0.7433], ["Hf", 0.0076, 0.3631, 0.9339], ["O", 0.2448, 0.0771, 0.8948], ["Hf", 0.1537, 0.0027, 0.6853], ["N", 0.8448, 0.1506, 0.9571], ["N", 0.5041, 0.4777, 0.9542], ["N", 0.6584, 0.7174, 0.8792], ["Hf", 0.7645, 0.911, 0.8442], ["O", 0.3459, 0.7472, 0.9619], ["O", 0.4745, 0.497, 0.6562], ["N", 0.302, 0.1515, 0.9506], ["O", 0.2362, 0.225, 0.7892], ["N", 0.0155, 0.837, 0.7712], ["Hf", 0.2204, 0.748, 0.6922], ["Hf", 0.5312, 0.8559, 0.7911], ["Hf", 0.9262, 0.628, 0.7476], ["Hf", 0.9175, 0.7426, 0.8137], ["O", 0.1908, 0.57, 0.8023], ["O", 0.428, 0.8672, 0.7076], ["N", 0.0074, 0.2768, 0.8182], ["Hf", 0.8165, 0.4648, 0.6871], ["Al", 0.8918, 0.1458, 0.7909], ["O", 0.7285, 0.0141, 0.874], ["Hf", 0.1478, 0.9475, 0.8586], ["O", 0.8207, 0.638, 0.66], ["N", 0.2836, 0.6676, 0.864]]}, "definitions": "The barrier for holes is the channel's valence edge less the insulator's, and that for electrons is the insulator's conduction edge less the channel's. By our own rule, the glass's valence edge passes over one filled level for every 20 anions, which in oxides usually puts it 0.2 to 0.7 eV under the highest, and with nitrogen can put it further. Its conduction edge passes over up to as many empty levels that are spread over fewer than ten atoms.", "run_times": ["r²SCAN and HSE06 on the channel's crystal (4 atoms): 11 s on 16 vCPUs (Intel Xeon).", "melt, quench and vibrations of the glass with PET-MAD, 6 runs (111 atoms): 2,237 to 5,123 s each on 4 vCPUs (AMD EPYC).", "r²SCAN relaxation of the glass in the DFT code, 6 runs (111 atoms): 168 to 415 s each on 16 vCPUs (AMD EPYC, Intel Xeon).", "levels of the glass in the DFT code, once with HSE06 and twice with dielectric-dependent PBE0, 6 runs (111 atoms): 306 to 1,129 s each on 16 vCPUs (AMD EPYC, Intel Xeon).", "melt and quench of the insulator on the channel with PET-MAD, 10 runs (297 atoms): 852 to 1,817 s each on 16 vCPUs (AMD EPYC, Intel Xeon).", "r²SCAN relaxation of the stack in the DFT code, 10 runs (387 atoms): 419 to 1,019 s each on 16 vCPUs (AMD EPYC, Intel Xeon)."]}